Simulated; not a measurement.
{"formula": "La2Ru2In", "space_group": "Immm", "property": "Bader charges", "method": {"name": "r²SCAN, with Bader's analysis of the density", "program": "our DFT code", "known_error": "In our tests on over 100 crystals, our DFT code's and VASP's mean charges of an element differed by 0.01 e in the median, and by about 0.3 e at most, in perchlorates, where our DFT code's match a calculation with all the electrons."}, "notes": ["A Bader charge is not an oxidation state: in a salt it's usually smaller, and in an alloy it also counts how the atoms share the space.", "Our own script averages the atoms' charges, and gives any maximum of the density on a bond between two like atoms of a non-metal or metalloid to those atoms.", "Electrons between the atoms, as in an electride, count as an atom's unless the density has a maximum there."], "values": {"mean_charges_e": {"La": 1.29, "Ru": -1.16, "In": -0.27}, "mean_basin_volumes_Å3": {"La": 22.7, "Ru": 24.5, "In": 24.1}}, "structure": {"cell": {"a": 4.51, "b": 5.918, "c": 8.873}, "sites": [["La", "4i", 0, 0, 0.2915], ["Ru", "4g", 0, 0.291, 0], ["In", "2b", 0, 0.5, 0.5]], "relaxed_in": "r²SCAN", "starting_structure": "a calculated one from the Alexandria database"}, "ground_state": {"method": "r²SCAN", "program": "our DFT code", "energy_above_hull_meV_per_atom": 73, "magnetic_order": "none"}, "run_times": {"this_property": ["Our DFT code, r²SCAN single point with Bader charges (5 atoms, 756 k-points): 27 s on 4 vCPUs (Intel Xeon)."]}}